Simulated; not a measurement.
{"formula": "Hf2Ni2Rh4B", "space_group": "I4/mmm", "property": "orbital make-up of the electronic states", "method": {"name": "r²SCAN, with Löwdin's projections of the states", "program": "our DFT code", "known_error": "In our tests on 61 crystals, our DFT code and VASP agreed within 0.05 eV on a centre and 1 point on a share nine times in ten, but another choice of orbitals often changes a share by 10 to 60% of itself, and typically moves a centre by 0.1 eV, or by 0.3 for an early metal's d and 0.7 for a metal's p."}, "notes": ["Our DFT code projects the states on free atoms' orbitals, made orthogonal by Löwdin's method, and our own script averages over energy, so counts and shares are approximate.", "A shell's centre is the mean energy of the middle 80% of its filled states, over all its element's atoms, and its marks are the means around their 10% and 90% points. Its count includes its share of the bonds, so a formally empty shell has one too.", "Energies are from the Fermi level, and states are counted down to −12 eV, or −17 for Hf 5d and B 2p. A shell may have gaps between its marks, so its centre is a mean and needn't be a level. Weight in a distant band can pull a mark far out, and the centre too.", "Densities of states are of both spins, and are converged to about 5%, except beside narrow peaks and in dips. Those at the Fermi level are averaged over about 0.1 eV, so beside a steep edge they take in its tail.", "The rest of the states lies in shells that aren't named, such as most elements' outer s, or in no orbital, as between the atoms. Most metals' empty p shells aren't projected on, so their neighbours' counts and shares take in part of that weight.", "These states are calculated without spin–orbit coupling, which would split Hf 5d."], "caution": "The crystal's structure or ground state is in some doubt; see the notes after the results.", "values": {"filled_shells": {"Hf 5d": {"electrons_per_atom": 2.8, "centre_eV": -3.14, "lower_mark_eV": -5.3, "upper_mark_eV": -1.1}, "Ni 3d": {"electrons_per_atom": 8.8, "centre_eV": -1.85, "lower_mark_eV": -3.7, "upper_mark_eV": -0.7}, "Rh 4d": {"electrons_per_atom": 8.3, "centre_eV": -3.01, "lower_mark_eV": -5.2, "upper_mark_eV": -1.0}, "B 2p": {"electrons_per_atom": 2.5, "centre_eV": -4.95, "lower_mark_eV": -6.5, "upper_mark_eV": -1.8}}, "states_at_the_fermi_level_per_eV_per_atom": 0.54, "mean_states_per_eV_per_atom_in_ranges_from_the_fermi_level": {"−1.5 to 0 eV": 1.15, "−0.3 to 0 eV": 0.75, "0 to 0.3 eV": 0.28, "0 to 1.5 eV": 0.3}, "shares_at_the_fermi_level_percent": {"Rh 4d": 51, "Ni 3d": 40, "Hf 5d": 3, "B 2p": 2, "the rest": 5}, "states_at_the_fermi_level_per_eV_per_atom_of_its_element": {"Hf 5d": 0.079, "Ni 3d": 0.96, "Rh 4d": 0.61, "B 2p": 0.074}}, "structure": {"cell": {"a": 5.646, "c": 7.597}, "sites": [["Hf", "4d", 0, 0.5, 0.25], ["Ni", "4e", 0, 0, 0.2582], ["Rh", "8h", 0.2566, 0.2566, 0], ["B", "2a", 0, 0, 0]], "relaxed_in": "r²SCAN", "starting_structure": "a calculated one from the Alexandria database"}, "ground_state": {"method": "r²SCAN", "program": "our DFT code", "energy_above_hull_meV_per_atom": 0, "magnetic_order": "ferromagnetic"}, "notes_on_the_results": {"notes": ["Within 1.5 eV of the Fermi level the density of states, per eV and atom and averaged over about 0.1 eV, is highest (2.22) at −1.30 eV. Within 1.5 eV of the Fermi level it is lowest (0.027) at +0.75 eV.", "The remaining notes are on the crystal's structure and ground state.", "DFT often gives a metal weak moments that the real one lacks, so this one's may not be real."]}, "run_times": {"this_property": ["Our DFT code, r²SCAN single point with density of states (9 atoms, 9×9×9 k-mesh, 17×17×17 k-mesh for the density of states, spin-polarised): 75 s on 16 vCPUs (AMD EPYC)."]}}